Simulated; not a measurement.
{"formula": "C28H28CuN14", "space_group": "P-1", "property": "orbital make-up of the electronic states", "method": {"name": "r²SCAN+rVV10, with Löwdin's projections of the states", "program": "our DFT code", "known_error": "In our tests on 61 crystals, our DFT code and VASP agreed within 0.05 eV on a centre and 1 point on a share nine times in ten, but another choice of orbitals often changes a share by 10 to 60% of itself, and typically moves a centre by 0.1 eV, or by 0.3 for an early metal's d and 0.7 for a metal's p."}, "notes": ["Our DFT code projects the states on free atoms' orbitals, made orthogonal by Löwdin's method, and our own script averages over energy, so counts and shares are approximate.", "A shell's centre is the mean energy of the middle 80% of its filled states, over all its element's atoms, and its marks are the means around their 10% and 90% points. Its count includes its share of the bonds, so a formally empty shell has one too.", "Energies are from the valence-band top, and states are counted down to −12 eV. A shell may have gaps between its marks, so its centre is a mean and needn't be a level. Weight in a distant band can pull a mark far out, and the centre too.", "The shares of the highest filled and the lowest empty state are means over any states that are degenerate with them. Those within 0.3 eV can differ, since a flatter band nearby can outweigh that state.", "The rest of the states lies in shells that aren't named, such as most elements' outer s, or in no orbital, as between the atoms. Most metals' empty p shells aren't projected on, so their neighbours' counts and shares take in part of that weight.", "The remaining notes are on the crystal's structure and ground state.", "r²SCAN makes azides too stable beside N₂. So an azide can seem stable though the real one would release energy by giving off N₂.", "Without a U, the gap in r²SCAN+rVV10 of a compound with moments on an open d shell can be several times too narrow.", "r²SCAN+rVV10 can choose the wrong magnetic order, or give one to a crystal that really has none."], "caution": "Some of these results are doubtful; see the notes after them.", "values": {"filled_shells": {"Cu 3d": {"electrons_per_atom": 9.3, "centre_eV": -2.44, "lower_mark_eV": -5.1, "upper_mark_eV": -1.0}, "C 2p": {"electrons_per_atom": 2.8, "centre_eV": -5.88, "lower_mark_eV": -10.4, "upper_mark_eV": -1.8}, "N 2p": {"electrons_per_atom": 3.3, "centre_eV": -5.03, "lower_mark_eV": -9.5, "upper_mark_eV": -0.3}, "H 1s": {"electrons_per_atom": 0.7, "centre_eV": -7.03, "lower_mark_eV": -10.6, "upper_mark_eV": -4.2}}, "shares_within_0.3_eV_of_the_valence_band_top_percent": {"N 2p": 92, "Cu 3d": 3, "C 2p": 2, "the rest": 2}, "shares_within_0.3_eV_of_the_conduction_band_bottom_percent": {"Cu 3d": 60, "N 2p": 23, "C 2p": 3, "H 1s": 1, "the rest": 14}, "shares_of_the_highest_filled_state_percent": {"N 2p": 85, "Cu 3d": 11, "C 2p": 1, "the rest": 2}, "shares_of_the_lowest_empty_state_percent": {"Cu 3d": 59, "N 2p": 22, "C 2p": 3, "H 1s": 1, "the rest": 14}, "other_spins_edge_below_the_valence_band_top_eV": 0.06, "other_spins_edge_above_the_conduction_band_bottom_eV": 1.41, "top_and_bottom_have_opposite_spins": false}, "structure": {"cell": {"a": 8.204, "b": 9.253, "c": 9.377, "alpha": 74.41, "beta": 89.72, "gamma": 74.95}, "sites": [["Cu", "1a", 0, 0, 0], ["C", "2i", 0.1152, 0.0582, 0.2814], ["C", "2i", 0.1308, 0.357, 0.4383], ["C", "2i", 0.1783, 0.8132, 0.2922], ["C", "2i", 0.1988, 0.9789, 0.417], ["C", "2i", 0.2125, 0.3904, 0.3082], ["C", "2i", 0.224, 0.3007, 0.5744], ["C", "2i", 0.2728, 0.7633, 0.9104], ["C", "2i", 0.3315, 0.6952, 0.5431], ["C", "2i", 0.3517, 0.9722, 0.897], ["C", "2i", 0.3871, 0.3699, 0.3123], ["C", "2i", 0.3982, 0.281, 0.5795], ["C", "2i", 0.4686, 0.4031, 0.1675], ["C", "2i", 0.4811, 0.3164, 0.4497], ["C", "2i", 0.4825, 0.8718, 0.8531], ["N", "2i", 0.0468, 0.2634, 0.936], ["N", "2i", 0.1044, 0.9533, 0.205], ["N", "2i", 0.1245, 0.357, 0.9065], ["N", "2i", 0.2003, 0.4516, 0.8741], ["N", "2i", 0.2225, 0.9031, 0.9325], ["N", "2i", 0.2368, 0.8238, 0.4222], ["N", "2i", 0.4301, 0.7404, 0.8618], ["H", "2i", 0.0052, 0.6253, 0.568], ["H", "2i", 0.064, 0.1815, 0.2328], ["H", "2i", 0.1407, 0.4322, 0.2015], ["H", "2i", 0.1616, 0.2723, 0.6765], ["H", "2i", 0.1885, 0.7046, 0.2659], ["H", "2i", 0.2007, 0.6783, 0.927], ["H", "2i", 0.2339, 0.0174, 0.5083], ["H", "2i", 0.2755, 0.7081, 0.646], ["H", "2i", 0.3111, 0.5883, 0.5269], ["H", "2i", 0.3416, 0.0875, 0.9068], ["H", "2i", 0.3695, 0.4585, 0.0777], ["H", "2i", 0.3945, 0.1188, 0.1823], ["H", "2i", 0.447, 0.5222, 0.8363], ["H", "2i", 0.47, 0.2389, 0.6863]], "relaxed_in": "r²SCAN+rVV10", "starting_structure": "a measured one from the Crystallography Open Database"}, "ground_state": {"method": "r²SCAN+rVV10", "program": "our DFT code", "energy_above_hull_meV_per_atom": 245, "magnetic_order": "ferromagnetic", "kind_of_order_is_decided_in_this_method": false}, "notes_on_the_results": {"notes": ["What a shell has below the lowest energy that is counted, as in the 2s bands of N, O and F, is left out, so its count can be short. That limit may run through a band here, so the marks and centres of C 2p and H 1s may depend on it.", "The remaining notes are on the crystal's structure and ground state.", "The crystal's relaxation began in space group P1 with 71 atoms in the primitive cell, and ended within 0.03 Å of the higher symmetry of space group P-1.", "The magnetic order is undecided, since the lowest states are too close to rank with confidence. The spins lie 8.2 Å or more apart and hardly couple, so they would be paramagnetic at all but the lowest temperatures."]}, "run_times": {"this_property": ["Our DFT code, r²SCAN+rVV10 single point with density of states (71 atoms, 36 k-points, 294-point k-mesh for the density of states, spin-polarised): 13 min on 16 vCPUs (AMD EPYC)."]}}